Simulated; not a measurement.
{"formula": "Sr2NpSe4", "space_group": "Pbam", "property": "a calculation that gave no result", "of": {"calculation": "an absorption spectrum", "settings": {"gap": "HSE06", "wavelength": 589, "thickness": 500}}, "method": {"name": "an absorption spectrum, for the crystal as relaxed in r²SCAN+rVV10", "program": "dft"}, "notes": ["The remaining notes are on the crystal's structure and ground state.", "A partly filled 5f shell has several states in r²SCAN, and a calculation can end in one that is up to 0.1 eV per atom above the lowest, with another gap and another ranking of the magnetic orders.", "The ground state's moments on neptunium are the spins alone, without the orbital moments that spin–orbit coupling brings. The real moments on neptunium, and their order, may be quite different, or they may vanish.", "With moments on an open 5f shell, the gap in r²SCAN+rVV10 was typically one to two thirds of HSE06's in our tests, both without spin–orbit coupling, which may narrow them.", "r²SCAN+rVV10 can choose the wrong magnetic order, or give one to a crystal that really has none."], "structure": {"cell": {"a": 7.67, "b": 12.478, "c": 4.361}, "sites": [["Sr", "4g", 0.0882, 0.3168, 0], ["Np", "2b", 0, 0, 0.5], ["Se", "4g", 0.233, 0.0493, 0], ["Se", "4h", 0.1312, 0.7933, 0.5]], "relaxed_in": "r²SCAN+rVV10", "starting_structure": "a calculated one from the Alexandria database"}, "ground_state": {"method": "r²SCAN+rVV10", "program": "dft", "energy_above_hull_meV_per_atom": 20, "magnetic_order": "antiferromagnetic"}, "notes_on_the_results": {"notes": ["The electrons settled in another state when the spectrum was calculated."]}, "run_times": {"this_calculation": ["r²SCAN+rVV10 single point with independent-particle optics (14 atoms, 135 k-points, 118 empty bands, k·p interpolation between the k-points, spin-polarised): 17 min on 16 vCPUs (Intel Xeon)."]}}